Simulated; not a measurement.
{"formula": "Rb2SiSeS2", "space_group": "C2/m", "property": "relaxed structure and formation energy", "method": {"name": "r²SCAN+rVV10", "program": "dft"}, "notes": ["A learned potential took the relaxation's first steps, and DFT finished it. No distortion of lower symmetry was looked for, except any that an order of spins or orbitals brings, so the crystal may be unstable against one.", "The hull is built from a list of measured and predicted phases of these elements, in the same method. Most of those were relaxed by a learned potential and then loosely by DFT, which in a few left the potential's cell as it was.", "A label such as Rb1 counts that element's sites, in the structure's order.", "The formation energy is relative to bcc Rb, diamond Si, trigonal Se and orthorhombic S₈.", "Our list of phases has no other structure of this formula, so none was compared.", "The gap in r²SCAN+rVV10 is typically 20 to 30% too narrow, by our tests."], "structure": {"cell": {"a": 13.313, "b": 6.891, "c": 9.651, "beta": 125.24}, "sites": [["Rb", "4i", 0.0768, 0, 0.3616], ["Rb", "4i", 0.2919, 0, 0.1752], ["Si", "4i", 0.3852, 0, 0.8235], ["Se", "4i", 0.3925, 0, 0.5996], ["S", "4g", 0, 0.2645, 0], ["S", "4i", 0.2126, 0, 0.7775]], "relaxed_in": "r²SCAN+rVV10", "before_relaxation": {"source": "a calculated one from the Open Quantum Materials Database", "space_group": "P-1", "cell": {"a": 7.01, "b": 7.671, "c": 8.794, "alpha": 73.58, "beta": 67.04, "gamma": 62.82}, "sites": [["Rb", "2i", 0.0746, 0.2104, 0.1322], ["Rb", "2i", 0.3005, 0.5841, 0.3228], ["Si", "2i", 0.3845, 0.0558, 0.6729], ["Se", "2i", 0.395, 0.823, 0.8951], ["S", "2i", 0.2079, 0.3499, 0.7188], ["S", "2i", 0.2701, 0.9948, 0.4985]]}}, "values": {"formation_energy_eV_per_atom": -1.267, "energy_above_hull_meV_per_atom": 0, "cohesive_energy_eV_per_atom": 3.82, "band_gap_eV": 2.88, "gap_is_direct": false, "least_direct_gap_eV": 3.03, "density_g_per_cm3": 3.14, "volume_Å3_per_atom": 30.13, "magnetic_order": "none", "dimensions_of_bonding": 3, "is_polar": false, "nearest_neighbours_Å": {"Si–S": 2.07, "Si–Se": 2.22, "Rb–S": 3.27}, "neighbours": {"Rb1": "4 S (1 at 3.27, 1 at 3.32 and 2 at 3.53 Å) and 3 Se (1 at 3.44 and 2 at 3.46 Å)", "Rb2": "5 S (1 at 3.34, 2 at 3.48 and 2 at 3.70 Å) and 2 Se at 3.44 and 3.50 Å [2 more S at 4.31 Å]", "Si": "3 S (1 at 2.07 and 2 at 2.21 Å) and 1 Se at 2.22 Å [SiS₃Se tetrahedron, angles 95 to 117°]", "Se": "1 Si at 2.22 Å and 5 Rb (2 at 3.44, 2 at 3.46 and 1 at 3.50 Å)", "S1": "2 Si at 2.21 Å (85° apart) and 4 Rb (2 at 3.53 and 2 at 3.70 Å)", "S2": "1 Si at 2.07 Å and 5 Rb at 3.27 to 3.48 Å"}, "shortest_distances_of_other_pairs_Å": {"Si–Si": 2.99, "Rb–Si": 3.95}, "lowest_mixture_of_other_formulas": [{"formula": "Rb2SiS3", "space_group": "C2/m", "share_of_atoms": 0.5, "formation_energy_eV_per_atom": -1.32, "structure_is_from": "the Materials Project"}, {"formula": "Rb2SiSe2S", "space_group": "C2/m", "share_of_atoms": 0.5, "formation_energy_eV_per_atom": -1.211, "structure_is_from": "OQMD"}], "energy_above_that_mixture_meV_per_atom": -1}, "notes_on_the_results": {"notes": ["The crystal's relaxation began in space group P-1 with 12 atoms in the primitive cell, and ended within 0.03 Å of the higher symmetry of space group C2/m.", "Through its 1 Se and 3 S, Si shares an edge with 1 Si. That count leaves out Rb.", "The relaxed crystal is itself among the listed phases, one from OQMD.", "No moments survive from a start with parallel spins.", "The band gap is indirect, from the zone-boundary point k = (1, 0, 0) to the zone-boundary point k = (1, 0, −0.5). The least direct gap lies at the zone-boundary point k = (1, 0, −0.5). Here k is in the reciprocal axes of the conventional cell."], "on_the_method": {"known_error": "On compounds with a large volume per atom in our tests, it missed measured formation enthalpies by 0.06 eV per atom and volumes by 1.7% on average. Its competing phases and elements may have used any of our builds. Put on one zero, their energies agreed within 0.13 meV per atom in nine of ten, but about one magnetic run in fifty ended in another state."}}, "run_times": {"relaxation_and_ground_state": ["The learned potential PET-MAD, first guess at the structure, which DFT may not use (12 atoms): 15 s on 4 vCPUs (AMD EPYC).", "r²SCAN+rVV10 single point (12 atoms, 36 k-points, spin-polarised): 17 s on 16 vCPUs (Intel Xeon).", "r²SCAN+rVV10 relaxation, 2 runs (12 atoms): 12 s (36 k-points, 8 steps) and 17 s (120 k-points, 2 steps) on 16 vCPUs (Intel Xeon).", "r²SCAN+rVV10 single point with band energies, 3 runs (12 atoms, 36 k-points): from 7 s (bands at 29 k-points) to 16 s (bands at 126 k-points) on 16 vCPUs, summing to 31 s.", "Together these used 22 vCPU-minutes."]}}